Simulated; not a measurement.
{"formula": "Cs2CuPu3O12", "space_group": "C2/m", "property": "band gap", "method": {"name": "HSE06, without phonons or spin–orbit coupling", "program": "dft", "known_error": "We have no test on such magnets, and in our tests on four magnetic dioxides of actinides HSE06 missed the measured gap by 0.3 eV on average."}, "notes": ["Whether the gap is direct is judged in the zone of the magnetic cell, which is twice as large as the crystal's primitive cell and folds its bands.", "HSE06 can hold up moments and open a false gap in a compound of more than divalent copper that is really a metal.", "HSE06 with spin–orbit coupling isn't set up here for magnets.", "Spin–orbit coupling, which is left out, splits a partly filled f shell, and may change this gap markedly.", "The remaining notes are on the crystal's structure and ground state.", "A partly filled 5f shell has several states in r²SCAN, and a calculation can end in one that is up to 0.1 eV per atom above the lowest, with another gap and another ranking of the magnetic orders. An order of the 5f electrons can distort a crystal far more here than it really does: in our tests it strained a cubic one by 3.5%.", "r²SCAN puts the filled 5f levels of plutonium too high and the empty ones too low, which can close a gap.", "Without a U, r²SCAN can turn an insulating oxide or halide with moments into a metal.", "r²SCAN can give a metal moments that are too large, or that the real one lacks, and can choose the wrong order."], "caution": "The crystal's structure or ground state is in some doubt; see the notes after the results.", "structure": {"cell": {"a": 12.242, "b": 7.729, "c": 7.599, "beta": 121}, "sites": [["Cs", "4i", 0.3806, 0, 0.6344], ["Cu", "2a", 0, 0, 0], ["Pu", "2c", 0, 0, 0.5], ["Pu", "4e", 0.25, 0.25, 0], ["O", "4i", 0.0759, 0, 0.3494], ["O", "4i", 0.3268, 0, 0.0517], ["O", "8j", 0.1239, 0.1784, 0.0558], ["O", "8j", 0.1255, 0.1972, 0.6873]], "relaxed_in": "r²SCAN", "starting_structure": "a calculated one from the Alexandria database"}, "values": {"band_gap_eV": 0.1, "gap_type": "direct", "least_direct_gap_eV": 0.1, "band_gap_with_spin_orbit_eV": null}, "ground_state": {"method": "r²SCAN", "program": "dft", "energy_above_hull_meV_per_atom": 54, "band_gap_eV": 0.0, "band_gap_with_spin_orbit_eV": 0.0, "magnetic_order": "antiferromagnetic"}, "notes_on_the_results": {"notes": ["The remaining notes are on the crystal's structure and ground state.", "The crystal's relaxation began in space group R-3m with 18 atoms in the primitive cell, and didn't keep that symmetry.", "The ground state's moments on plutonium are the spins alone, without the orbital moments that spin–orbit coupling brings. The real moments on plutonium, and their order, may be quite different, or they may vanish.", "Against the structure on which the magnetic orders were first compared, the lowest one's relaxation strains the crystal by up to 3.8% and shifts atoms by up to 0.21 Å."]}, "run_times": {"this_property": ["HSE06 single point with band energies, 4 runs (36 atoms, 30 k-points, spin-polarised): from 39 min (bands at 7 k-points) to 2.3 h (bands at 14 k-points) on 32 vCPUs, summing to 5.7 h.", "PBEsol+U single point, 6 runs (36 atoms, 4 k-points, spin-polarised): 52 to 70 s each on 4 vCPUs (Intel Xeon), summing to 6.4 min.", "PBEsol+U search for the lowest filling of the orbitals (36 atoms, 4 k-points, spin-polarised, light settings): 5.6 min on 4 vCPUs (Intel Xeon).", "Together these used 182 vCPU-hours."]}}